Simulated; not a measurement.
{"formula": "LaIn2Sb2", "space_group": "Cmcm", "property": "electric field gradients and quadrupole couplings", "method": {"name": "r²SCAN+rVV10", "program": "dft", "known_error": "In our tests on 74 crystals, 83 quadrupole couplings of various elements lay typically 10% from the measured ones, and within 25% four times in five, though small ones can be far off."}, "notes": ["The gradients are for atoms at rest. Vzz is the tensor's principal value of largest size. A coupling is the size of eQVzz/h, for the isotope's tabulated quadrupole moment Q (Stone, IAEA, INDC(NDS)-0833, 2021). A site's number counts its element's sites in the structure's order.", "Spin–orbit coupling is left out, which can move the gradients at and beside In and Sb. In our tests it moved some heavy elements' by next to nothing, and Bi's in Bi₂Se₃ by over half.", "At La, In1 and In2, a coarser mesh of k-points may change the gradient by up to a quarter, or by 0.04 × 10²¹ V/m² where it is small."], "caution": "Some of these results are doubtful; see the notes after them.", "structure": {"cell": {"a": 4.341, "b": 30.254, "c": 4.425}, "sites": [["La", "4c", 0, 0.1651, 0.25], ["In", "4c", 0, 0.5411, 0.25], ["In", "4c", 0, 0.9438, 0.25], ["Sb", "4c", 0, 0.3705, 0.25], ["Sb", "4c", 0, 0.7503, 0.25]], "relaxed_in": "r²SCAN+rVV10", "starting_structure": "a calculated one from the Alexandria database"}, "values": {"sites": {"La": {"Vzz_1e21_V_per_m2": 6.0, "asymmetry": 0.39, "isotope": "139La", "quadrupole_coupling_size_MHz": 29.9, "highest_NQR_line_MHz": 6.31}, "In1": {"Vzz_1e21_V_per_m2": 5.73, "asymmetry": 0.86, "isotope": "115In", "quadrupole_coupling_size_MHz": 107, "highest_NQR_line_MHz": 16.7}, "In2": {"Vzz_1e21_V_per_m2": 1.75, "asymmetry": 0.93, "isotope": "115In", "quadrupole_coupling_size_MHz": 32.7, "highest_NQR_line_MHz": 5.05}, "Sb1": {"Vzz_1e21_V_per_m2": 16.4, "asymmetry": 0.47, "Vzz_axis": "along b", "isotope": "121Sb", "quadrupole_coupling_size_MHz": 215, "highest_NQR_line_MHz": 62.1}, "Sb2": {"Vzz_1e21_V_per_m2": -39.8, "asymmetry": 0.05, "Vzz_axis": "along b", "isotope": "121Sb", "quadrupole_coupling_size_MHz": 523, "highest_NQR_line_MHz": 157}}}, "ground_state": {"method": "r²SCAN+rVV10", "program": "dft", "energy_above_hull_meV_per_atom": 72, "magnetic_order": "none"}, "notes_on_the_results": {"notes": ["By Löwdin's projections, Sb1's p orbital along the axis of Vzz holds 1.11 electrons, and the two across it 1.24 each on average; Sb2's p orbital along the axis of Vzz holds 1.38 electrons, and the two across it 1.00 each on average. These counts move charge from anions to cations, so they compare only between sites with like neighbours, and to about 0.03 electron. In our tests such counts followed large changes of a gradient, but not always those of about 10%.", "Where the asymmetry is near 1, Vzz's sign and axis say little."]}, "run_times": {"this_property": ["r²SCAN+rVV10 single point with electric field gradients, 2 runs (10 atoms): 25 s (720 k-points) and 36 s (1,600 k-points) on 16 vCPUs (AMD EPYC).", "r²SCAN+rVV10 single point (10 atoms, 495 k-points): 23 s on 16 vCPUs (AMD EPYC).", "Together these used 22 vCPU-minutes."]}}